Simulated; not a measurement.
{"formula": "CrSe", "space_group": "P6_3/mmc", "property": "electric field gradients and quadrupole couplings", "method": {"name": "r²SCAN", "program": "dft", "known_error": "In our tests on 74 crystals, none a known magnet or with a U, 83 quadrupole couplings lay typically 10% from the measured ones, but small ones can be far off, and in four salts with nearly degenerate d orbitals Fe's Mössbauer splittings were mostly 1.6 to 3 times too large."}, "notes": ["The gradients are for atoms at rest. Vzz is the tensor's principal value of largest size. A coupling is the size of eQVzz/h, for the isotope's tabulated quadrupole moment Q (Stone, IAEA, INDC(NDS)-0833, 2021).", "The gradients are those of the magnetic state, whose order, uneven filling of the orbitals or slight distortion can give a site a gradient or an asymmetry that the structure's symmetry forbids. Where it makes a site's atoms differ, the largest is given. An NQR line leaves out the hyperfine field of that order, which would split it.", "The remaining notes are on the crystal's structure and ground state.", "A real form can lie above another if it is made at high pressure or temperature. DFT can also misrank two forms, as r²SCAN puts rutile above anatase, and hcp Co above bcc.", "Without a U, r²SCAN can turn an insulating sulfide or selenide with moments into a metal, as r²SCAN did GaV₄S₈ in our tests, though most such metals had no gap in HSE06 either.", "r²SCAN can give a metal moments that are too large, or that the real one lacks, and can choose the wrong order.", "r²SCAN's large moments on Cr made several metals' volumes over 5% too large in our tests.", "r²SCAN puts the magnetic metals Cr, Fe and Co too low in energy beside many of their compounds, so this crystal's energy above the hull may be too high."], "caution": "Some of these results are doubtful; see the notes after them.", "structure": {"cell": {"a": 3.779, "c": 6.226}, "sites": [["Cr", "2a", 0, 0, 0], ["Se", "2c", "1/3", "2/3", 0.25]], "relaxed_in": "r²SCAN", "starting_structure": "a measured one from the Crystallography Open Database"}, "values": {"sites": {"Cr": {"Vzz_1e21_V_per_m2": -0.33, "asymmetry": 0.0, "Vzz_axis": "along c", "isotope": "53Cr", "quadrupole_coupling_size_MHz": 1.2, "highest_NQR_line_MHz": 0.602}, "Se": {"Vzz_1e21_V_per_m2": -0.48, "asymmetry": 0.0}}}, "ground_state": {"method": "r²SCAN", "program": "dft", "energy_above_hull_meV_per_atom": 38, "magnetic_order": "ferromagnetic"}, "notes_on_the_results": {"notes": ["By Löwdin's projections, Cr's d orbitals hold 4.82 electrons, and dxy + dx²−y² − (dxz + dyz)/2 − dz² is 0.00, with z along the axis of Vzz. These counts move charge from anions to cations, so they compare only between sites with like neighbours, and to about 0.03 electron. A positive imbalance makes Vzz more positive, but uneven p orbitals, which aren't counted, often outweigh it.", "At Se, a coarser mesh of k-points may change the gradient by up to a quarter, or by 0.04 × 10²¹ V/m² where it is small.", "The remaining notes are on the crystal's structure and ground state.", "Its volume ends 7% larger than in the measured structure from which it began, which is beyond the usual error.", "Another structure of this formula, one built by analogy with a form of MnSe, in space group Fm-3m, lies 9 meV per atom below the crystal.", "The Cr ions lie on a symmetry axis and, by a rough count from the net moment, may have their d level partly filled, and no run started from a Jahn–Teller distortion that alternates from ion to ion. So r²SCAN could have missed a gap that needs such a distortion, or an order of the orbitals or charges."]}, "run_times": {"this_property": ["r²SCAN single point with electric field gradients, 2 runs (4 atoms, spin-polarised): 18 s (6,292 k-points) and 42 s (16,200 k-points) on 16 vCPUs (AMD EPYC).", "r²SCAN single point (4 atoms, 4,400 k-points, spin-polarised): 45 s on 4 vCPUs (AMD EPYC).", "Together these used 19 vCPU-minutes."]}}